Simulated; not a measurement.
{"step": "Rh(EtCp)(cod)* → Rh(cyclo[C(CHCH3)CHCHCHCH])(cod)* + H*", "covered_by": "H*, 20 in the cell, or 11.2 a nm²", "abbreviations": {"EtCp": "ethylcyclopentadienyl, C7H9", "cod": "1,5-cyclooctadiene, C8H12"}, "face": "Rh(211)", "about": "Part of a network of reactions for the thermal atomic layer deposition of Rh on itself. The slab was cut from the crystal at rev-vdW-DF2's lattice (a = 3.811 Å), and is 8.4 Å thick, with its lowest 50% of atoms held. It has (111) terraces three atoms wide, between (100) steps. In rev-vdW-DF2's tests of this slab with Cl, CO and an adatom, a finer k-mesh than the energies' moved an energy of adsorption by up to 0.02 eV (1.3%), a wider cell (where the site was the same) by 0.006 eV (0.4%), and more held layers by 0.03 eV (1.7%), where the percentages are of those energies' mean size. The clean slab has no moment in rev-vdW-DF2, but r²SCAN+rVV10 has a magnetic state that is 2 meV an atom lower, which isn't used.", "method": "Plane-wave PAW DFT in our DFT code. rev-vdW-DF2 made the structures and vibrations, from starts that learned potentials proposed, and r²SCAN+rVV10, optB88-vdW and RPBE are single points on those structures. optB88-vdW is close kin to rev-vdW-DF2, so their agreement shows little. RPBE has no dispersion, so it binds large fragments too weakly, to the slab and to each other. A star marks what is adsorbed. Energies are electronic, with no zero-point energy unless they say so. PET-MAD ran with D3 dispersion. The slab is Rh120, with its lowest 60 atoms held, in a cell of 1.78 nm² by 27.5 Å, with a dipole correction. Its k-mesh is 2×2 shifted for structures and 2×2 shifted for energies, which are extrapolated from a Gaussian smearing of 0.2 eV. Each energy had a search for lower electronic states. rev-vdW-DF2's also tested for a magnet, and the other methods have spin only where it found one. In a bond or a structure the slab's atoms are marked (s) and the layer's (l), and z is from the slab's highest atom under the layer alone. Atoms count as bonded within 1.22 times the sum of their covalent radii plus 0.1 Å, and hollows of different stacking aren't told apart. Wavenumbers are with the slab held still, so by the reduced mass the stretch of a bond to one of its atoms is too low, by up to about half where that atom is much the lighter. The layer is held still too, so the stretch of a heavy atom's bond to one of its light atoms can be several times too low. The layer's copies are spectators, and whatever the equation names is added to them. Every structure has that same count, which stay whole on the slab but are arranged anew, and its energy is taken against the layer alone, as its own search arranged it, which needn't be the lowest way. What is added can squeeze the spectators into the rest of a small cell, which can cost more than on a wide face at this coverage. Only a metal atom that is added, bare or in a complex, may bond to spectators, and not if one of its ligands is their like. Any other bond to one counts as another species, and so as another step. Whether such a layer would form, or last at a process's temperature, isn't tested here. Each reactant and product is at its lowest found, in a cell of its own with the whole layer. But Rh(EtCp)(cod)* was sought by landing the free molecule, so a lower form may lie behind a barrier. A path may pass through such a form, and the values still count from the given one.", "the_layer_alone_in_rev-vdW-DF2": {"copies_by_their_bonds": {"H to 2 Rh": 10, "H to 3 Rh": 10}}, "search": "The learned potential PET-MAD began 18 scans and 40 guesses with the bonds half made, tried tops in 64 further arrangements of the spectators, and refined the lowest. DFT tried 3 of its lowest paths, and a lower one may exist. Moves between sites, of the spectators too, are taken to be faster than the step.", "known_errors": ["Against 15 barriers of small molecules on Ru, Rh, Ir and NiAl, derived from measurements (three are those of functionals that match molecular beams, one of them RPBE), the mean absolute error was 0.41 eV (46% of the mean size) in rev-vdW-DF2, 0.50 (55%) in r²SCAN+rVV10, 0.35 (39%) in optB88-vdW and 0.16 (18%) in RPBE. On average rev-vdW-DF2 put the 7 from the gas 0.56 eV (77%) too low, the 5 splittings on the surface 0.29 eV (31%) too low and the 3 recombinations 0.28 eV (22%) too high. In rev-vdW-DF2, 29 differences between them of over 0.2 eV (0.87 on average) were 58% off, and 86% had the right sign. So rev-vdW-DF2 missed our pass mark (0.2 eV and 25%, with differences under 50% off and 85% right in sign). RPBE met it. Trends between faces are barely tested. No measured case had a halogen, a precursor or a large ligand, or was on Mo or a silicide.", "In all 26 whole reactions that were checked against tabulated enthalpies (of metal halides, carbonyls and RuO₄), all four methods put the way from the gaseous precursor to the film too far uphill, by a mean 1.6 to 1.9 eV a molecule (47% to 57% of the mean size). Their spread doesn't show this error, and how it's shared among the steps is unknown.", "That check is of clean faces. Among spectators only two values were checked, water's binding among O on Ru and CO's barrier to burning among O on Rh (with 0.44 of a layer, against the measured 0.5), and the mean absolute error was 0.18 eV (20% of the mean size) in rev-vdW-DF2, 0.33 (37%) in r²SCAN+rVV10, 0.18 (21%) in optB88-vdW and 0.27 (30%) in RPBE. These are too few for a pass.", "A lower arrangement may exist. A fragment that is no step's reactant has seldom had such a start.", "Of 161 random states and tops on covered faces, a search twice as long from another seed found one lower by over 0.1 eV for 29 (18%), by 1.12 eV at most, and only a higher one for 25. It found one for 1 of the 2 that had none.", "In 14 random cases with no spin in the narrower cells, VASP's r²SCAN+rVV10 gave the saddles' heights over their two ends within 0.008 eV of this program's on average (1.0% of their mean size), and 0.04 eV at worst."], "outcome": "The top is a saddle that was converged on DFT's forces, with a negative curvature along its mode. DFT relaxations from its two sides gave the structures before and after it. Those could stop at 0.05 eV/Å, so either may be a shelf and no true minimum.", "top_above_the_reactants_eV": {"covered": {"rev-vdW-DF2": 0.68, "r²SCAN+rVV10": 0.65, "optB88-vdW": 0.74, "RPBE": 0.8, "range": "0.15 eV, 21% of their mean size (0.09 eV without RPBE)"}, "clean": {"rev-vdW-DF2": 0.51, "r²SCAN+rVV10": 0.46, "optB88-vdW": 0.58, "RPBE": 0.72}}, "top_above_the_free_molecule_eV": {"covered": {"rev-vdW-DF2": -1.65, "r²SCAN+rVV10": -2.36, "optB88-vdW": -1.53, "RPBE": 1.88, "range": "4.24 eV, 229% of their mean size (0.83 eV without RPBE)", "signs": "differ, but only by RPBE's"}, "clean": {"rev-vdW-DF2": -2.74, "r²SCAN+rVV10": -3.43, "optB88-vdW": -2.58, "RPBE": 1.03}}, "rise_of_the_top_from_the_clean_face_eV": {"rev-vdW-DF2": 1.09, "r²SCAN+rVV10": 1.07, "optB88-vdW": 1.05, "RPBE": 0.85, "range": "0.24 eV, 24% of their mean size (0.04 eV without RPBE)", "signs": "agree"}, "entrance": "PET-MAD pressed the molecule through the layer onto the slab and lifted it off in several ways, and DFT relaxed only the highest point of the lowest one or two, with the height of its centre held and springs that keep its bonds from stretching far, which can raise it. A point whose layer then moved by over 0.8 Å is passed over, so the easiest way in may be lower. It lay 3.1 Å from the slab, and at -0.50 eV against the free molecule in rev-vdW-DF2. So no clear barrier over the gas was seen, but the potential may hide one further in.", "rates": {"about": "By transition-state theory, at kT/h over the highest in free energy of the top and the two sides, with no tunnelling, diffusion or count of equivalent paths. Where two fragments meet, a constant is per site, and is to be multiplied by both coverages. The adsorbate's atoms vibrate harmonically on a rigid slab, with imaginary modes and those under 50 cm⁻¹ raised to that, which understates the entropy of what is loosely bound. They leave out the layer's own vibrations and the entropy of its arrangements. The products apart have no energy here, so no rise to them is counted.", "°C": [200, 300, 400], "forward": {"rev-vdW-DF2_zero_point_change_to_the_top_eV": -0.13, "rev-vdW-DF2_prefactor_over_the_top_at_300_°C_per_s": "4.3e+12", "log10_rate_constant_per_s": {"rev-vdW-DF2": [6.7, 7.8, 8.5], "r²SCAN+rVV10": [7.0, 8.1, 8.8], "optB88-vdW": [6.1, 7.3, 8.1], "RPBE": [5.4, 6.7, 7.6], "range": [1.6, 1.4, 1.2], "range_without_RPBE": [0.9, 0.8, 0.7]}}, "from_the_gas": {"about": "Of an ideal gas that is trapped at every collision, and then either leaves or takes this step, on 15 sites a nm². It assumes a free way to where the path begins, which may be a ready hole in the layer, so the real chance may be orders of magnitude lower.", "collisions_per_site_and_s_at_10_Pa": [4600.0, 4200.0, 3900.0], "log10_chance_per_collision_if_the_way_in_is_free": {"rev-vdW-DF2": [0.0, 0.0, 0.0], "r²SCAN+rVV10": [0.0, 0.0, 0.0], "optB88-vdW": [0.0, 0.0, 0.0], "RPBE": [-25.4, -22.0, -19.6], "range": [25.4, 22.0, 19.6], "range_without_RPBE": [0.0, 0.0, 0.0]}}}, "in_rev-vdW-DF2": {"apart": {"Rh(EtCp)(cod)*": "Rh to 2 Rh; C to 1 Rh (×4); Rh to a spectator's H", "H*": "H to 2 Rh"}, "along_the_path": {"before": {"eV_against_the_top_on_the_structures_mesh": -0.68, "parting_C6–H7_Å": 1.14, "bonded": "Rh to 2 Rh; C to 1 Rh (×4); Rh to a spectator's H"}, "top": {"eV_against_the_top_on_the_structures_mesh": 0.0, "parting_C6–H7_Å": 1.61, "bonded": "Rh to 2 Rh; C to 1 Rh (×5); H to 2 Rh; Rh to a spectator's H"}, "after": {"eV_against_the_top_on_the_structures_mesh": -0.31, "parting_C6–H7_Å": 2.52, "bonded": "Rh to 2 Rh; C to 1 Rh (×4); H to 2 Rh; Rh to a spectator's H"}}, "at_the_top": {"bonds_to_the_slab_Å": {"Rh1–Rh(s)": [2.67, 2.77], "C6–Rh(s)": [2.49], "H7–Rh(s)": [1.77, 1.85], "C9–Rh(s)": [2.17], "C10–Rh(s)": [2.14], "C12–Rh(s)": [2.28], "C14–Rh(s)": [2.15]}, "own_bonds_Å": {"C2–C6": 1.5, "C6–C9": 1.42, "C9–C10": 1.48, "C10–C12": 1.43, "C12–C14": 1.46, "Rh1–C16": 2.27, "C9–C16": 1.48, "C14–C16": 1.47, "Rh1–C18": 2.24, "Rh1–C20": 2.18, "C18–C20": 1.4, "C20–C22": 1.51, "C22–C25": 1.55, "Rh1–C28": 2.18, "C25–C28": 1.52, "Rh1–C30": 2.23, "C28–C30": 1.4, "C30–C32": 1.5, "C18–C35": 1.51, "C32–C35": 1.53}, "bader_charge_e": 0.25, "bader_charges_e": {"Rh1": 0.34, "C2": 0.03, "C6": -0.02, "C9": -0.07, "C10": -0.08, "C12": -0.08, "C14": -0.07, "C16": -0.08, "C18": -0.09, "C20": -0.07, "C22": 0.05, "C25": 0.04, "C28": -0.07, "C30": -0.07, "C32": 0.04, "C35": 0.04}, "work_function_eV": {"the_layer_alone": 5.7, "with_it": 4.24}, "wavenumbers_cm-1": "666i 49 64 83 93 106 110 121 137 149 159 195 209 221 240 251 266 296 301 308 312 355 385 401 426 452 459 485 547 570 608 629 663 681 752 764 778 794 800 807 819 827 840 847 852 869 898 915 919 939 946 958 962 966 974 998 1008 1011 1043 1051 1068 1078 1140 1158 1165 1172 1194 1215 1224 1226 1229 1273 1277 1290 1303 1306 1314 1327 1339 1349 1353 1355 1374 1403 1427 1430 1432 1454 1465 1466 1476 2778 2895 2907 2908 2917 2947 2948 2951 2957 2972 2984 3014 3028 3044 3045 3048 3076 3077 3081 3096", "to_the_nearest_spectators_Å": ["Rh1–H(l) 1.92", "H31–H(l) 2.18", "H36–H(l) 2.32"], "structure_Å": "Rh1 0.00 0.00 1.59; C2 -2.99 -4.11 2.55; H3 -2.40 -5.04 2.58; H4 -3.53 -4.01 3.51; H5 -3.75 -4.22 1.75; C6 -2.12 -2.90 2.38; H7 -1.03 -3.28 1.26; H8 -1.28 -2.85 3.07; C9 -2.67 -1.64 2.03; C10 -4.05 -1.41 1.55; H11 -4.85 -2.14 1.70; C12 -4.25 0.01 1.54; H13 -5.23 0.48 1.58; C14 -3.03 0.68 1.99; H15 -3.10 1.65 2.48; C16 -2.08 -0.34 2.45; H17 -1.75 -0.29 3.49; C18 1.91 -0.85 2.39; H19 2.33 -1.46 1.57; C20 0.81 -1.38 3.06; H21 0.52 -2.40 2.77; C22 0.43 -0.95 4.46; H23 -0.53 -1.42 4.74; H24 1.16 -1.35 5.19; C25 0.31 0.59 4.62; H26 -0.47 0.81 5.36; H27 1.25 0.99 5.04; C28 0.01 1.32 3.32; H29 -0.94 1.86 3.29; C30 1.01 1.79 2.45; H31 0.75 2.63 1.80; C32 2.48 1.60 2.71; H33 3.03 1.93 1.81; H34 2.81 2.28 3.52; C35 2.86 0.14 3.01; H36 3.88 -0.04 2.62; H37 2.92 -0.04 4.10; Rh(s) -2.03 0.88 0.10; Rh(s) -1.52 -1.85 0.20; Rh(s) -0.99 -4.48 -0.04; Rh(s) -3.94 -0.91 -0.53; H(l) 0.84 0.08 -0.13; H(l) 0.29 2.77 -0.32; H(l) 5.19 0.95 0.99"}}, "notes": ["In RPBE the reactant lies above the free molecule at this structure, so barriers and rates from that state mean little there."], "doubts": ["Some of these results are doubtful; see the notes after them."], "notes_on_the_results": {"doubts": ["Rh(EtCp)(cod)* has a ring that lies on the surface, and holds its Rh by only one carbon, so it's well on the way to splitting.", "Rh(EtCp)(cod)* on the clean face has a ring that lies on the slab, and holds its Rh by only one carbon, so it's well on the way to splitting.", "In rev-vdW-DF2 1 of 5 starts of Rh(EtCp)(cod)* on the clean face didn't stay as they were. The lowest of those became Rh(cod)* + (EtCp)*, 1.08 eV below the given state, which may be short-lived."]}, "run_times": ["a search for a fragment's layers with the learned potential PET-MAD (162 atoms): 3,652 s on 16 vCPUs (AMD EPYC).", "anneals by molecular dynamics, and relaxations with a learned potential, and not DFT (140 atoms): 106 s on one shared H100.", "relaxations with a learned potential, and not DFT (140 atoms): 1 s on one shared H100.", "rev-vdW-DF2 relaxation of a slab in our DFT code, 4 runs (140 atoms): 114 to 231 s each on 16 vCPUs (AMD EPYC).", "rev-vdW-DF2 single point on a slab in our DFT code, with a search for lower electronic states, 4 runs (140 to 177 atoms): 77 to 1,601 s each on 16 vCPUs (AMD EPYC, Intel Xeon).", "a search for a fragment's poses with the learned potential PET-MAD (157 atoms): 3,440 s on 16 vCPUs (AMD EPYC).", "a search for a step's saddles with the learned potential PET-MAD, 2 runs (157 to 177 atoms): 2,770 to 3,844 s each on 16 vCPUs (Intel Xeon).", "a search for a fragment's poses among spectators with the learned potential PET-MAD (177 atoms): 1,913 s on 16 vCPUs (Intel Xeon).", "rev-vdW-DF2 search for a saddle and its ends in our DFT code, with the learned potential PET-MAD choosing the steps (177 atoms): 5,905 s on 16 vCPUs (Intel Xeon).", "r²SCAN+rVV10 single point on a slab in our DFT code, with a search for lower electronic states, 2 runs (140 to 177 atoms): 224 to 553 s each on 16 vCPUs (AMD EPYC, Intel Xeon).", "optB88-vdW single point on a slab in our DFT code, with a search for lower electronic states, 2 runs (140 to 177 atoms): 86 to 138 s each on 16 vCPUs (AMD EPYC).", "RPBE single point on a slab in our DFT code, with a search for lower electronic states, 2 runs (140 to 177 atoms): 63 to 80 s each on 16 vCPUs (AMD EPYC).", "rev-vdW-DF2 force constants of an adsorbate by finite differences in our DFT code, 7 runs (177 atoms): 1,583 to 4,955 s each on 16 vCPUs (AMD EPYC, Intel Xeon)."]}